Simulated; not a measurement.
{"material": "ZrO2 with Si on 6.25% of the cation sites and Ce on 6.25% of the cation sites, stress-free", "wanted": "its permittivity, stiffness and piezoelectric constants", "series": ["Fluorite oxides with 2 Si on cation sites and 2 Ce on cation sites, in a cell of 32 formula units, stress-free: the host changes", "ZrO2 with n Si on cation sites and n Ce on cation sites, in a cell of 32 formula units, stress-free: the number n changes", "ZrO2 with 2 Si on cation sites and 2 X on cation sites, in a cell of 32 formula units, stress-free: the element X changes"], "method": "Plane-wave PAW DFT in our DFT code, at 0 K, in a neutral periodic cell of 32 formula units, Zr28Si2Ce2O64, with a smooth cutoff centred at 570 eV (510 in HSE06). Structures were searched with the learned potential PET-MAD, and relaxed on the forces of r²SCAN+rVV10. The cations are in one fixed quasi-random arrangement. The search for the tetragonal phase leans against forms in which Hf and Zr lose their eighth bond, so such a form can lie lower. The cell's edges are relaxed and its angles held, but for the monoclinic one. Values in r²SCAN, PBEsol, LDA and HSE06 are each relaxed again in that functional, on its own lattice. Gaps are between the last filled and the first empty level on four k-points that include Γ, after a search for lower electronic states. Optical permittivities and Born charges are by perturbation theory, on k-points that our DFT code refines. The ions' harmonic response, the stiffness and the Berry phases are by finite differences on the k-point (¼, ¼, ¼), and in HSE06 on those four points.", "definitions": "Permittivities are relative and at fixed strain, stiffnesses are at fixed field, and piezoelectric constants are the proper ones. All are those of one domain, with no part from moving walls, hopping defects or a change of phase. Axes 1, 2 and 3 are x, y and z, which lie along or near each cell's a, b and c. In the polar phase a is the long axis, and c points along the polarisation as counted from the fluorite structure. The tetragonal phase has a cell like the fluorite's, and its fourfold axis is that of its largest shift, which is usually a. d33f is along c, with the plane across it clamped. A mean is a third of the trace. The effective polar frequency is that at which one vibration with all the Born charges' strength would give the ions' part of the permittivity. The shifts are means along axis 3, for a field or a strain along it, and linearity is tested only there. Coordinations are Hoppe's effective ones.", "known_errors": ["Mean errors of r²SCAN+rVV10 against measurements at room temperature, with marks that were set beforehand: monoclinic and polar fluorites' static permittivity, 17% on 4 values (mark 25%); bulk yttria-stabilised zirconia's static permittivity, 21% on 4 values (mark 20%) and 44% on 1 change with doping, which misses; doped tetragonal and cubic films' static permittivity, 41% on 6 values (mark 25%), which misses; yttria-stabilised zirconia's optical permittivity, 9% on 1 value (mark 10%).", "For HfO2 and its alloys alone, the sizes were off by these amounts: static permittivity −31 to +145% (8 values).", "For ZrO2 and its alloys alone, the sizes were off by these amounts: static permittivity −11 to +27% (6 values); optical permittivity +9% (1 value).", "Laboratories differ by up to about half on these permittivities. Stiffnesses, piezoelectric constants, strained films and uncompensated vacancies weren't checked against measurements.", "Against denser k-meshes, in one or two doped cells, the semilocal permittivities, stiffnesses and e33 moved by 0.2% at most, and the shears' e by under 2%, but the one k-point splits tetragonal HfO2's two equal principal values by up to 6%.", "In 16 polar cells VASP, along our DFT code's patterns of shifts, differed on average by 2.9% in the ions' part of ε33, 3.7% in e33 and 0.6% in C33.", "In 3 doped hafnias, the standard deviation between two or three quasi-random arrangements was 0 to 2% in the monoclinic phase's mean static permittivity, 1 to 5% in the polar one's, 18 to 39% in the tetragonal one's and 7 to 43% in e33.", "In 5 doped zirconias, the standard deviation between two or three quasi-random arrangements was 0 to 1% in the monoclinic phase's mean static permittivity, 1 to 10% in the polar one's, 2 to 7% in the tetragonal one's and 3 to 32% in e33."], "doubts": ["Some of these results are doubtful; see the notes after them."], "phases": {"polar orthorhombic (Pca2₁)": {"mean_static_permittivity": {"r²SCAN+rVV10": 27.9, "PBEsol": 29.8, "LDA": 26.6}, "static_permittivity_11_22_33": {"r²SCAN+rVV10": [22.8, 28.7, 32.3], "PBEsol": [25.1, 32.5, 31.7], "LDA": [22.4, 27.7, 29.8]}, "mean_optical_permittivity": {"r²SCAN+rVV10": 5.1, "PBEsol": 5.59, "LDA": 5.58}, "e33_C_per_m2": {"r²SCAN+rVV10": -2.09, "PBEsol": -1.75, "LDA": -2.06}, "e31_C_per_m2": {"r²SCAN+rVV10": -2.06, "PBEsol": -1.86, "LDA": -1.41}, "e32_C_per_m2": {"r²SCAN+rVV10": -2.24, "PBEsol": -1.91, "LDA": -1.86}, "e15_C_per_m2": {"r²SCAN+rVV10": -0.33, "PBEsol": -0.24, "LDA": -0.14}, "e24_C_per_m2": {"r²SCAN+rVV10": 1.0, "PBEsol": 1.39, "LDA": 0.97}, "d33_pm_per_V": {"r²SCAN+rVV10": -4.0, "PBEsol": -3.1, "LDA": -4.6}, "d31_pm_per_V": {"r²SCAN+rVV10": -4.2, "PBEsol": -4.3, "LDA": -1.2}, "d32_pm_per_V": {"r²SCAN+rVV10": -4.1, "PBEsol": -3.8, "LDA": -3.0}, "d15_pm_per_V": {"r²SCAN+rVV10": -5.3, "PBEsol": -3.4, "LDA": -1.7}, "d24_pm_per_V": {"r²SCAN+rVV10": 14.7, "PBEsol": 27.5, "LDA": 13.4}, "d33f_pm_per_V": {"r²SCAN+rVV10": -6.48, "PBEsol": -5.36, "LDA": -6.14}, "C11_C22_C33_GPa": {"r²SCAN+rVV10": [297, 334, 335], "PBEsol": [288, 317, 325], "LDA": [339, 356, 337]}, "C23_C13_C12_GPa": {"r²SCAN+rVV10": [121, 98, 113], "PBEsol": [118, 96, 105], "LDA": [133, 119, 140]}, "C44_C55_C66_GPa": {"r²SCAN+rVV10": [73, 64, 96], "PBEsol": [62, 63, 86], "LDA": [75, 73, 105]}, "Hill_bulk_and_shear_moduli_GPa": {"r²SCAN+rVV10": [179, 86], "PBEsol": [170, 80], "LDA": [201, 92]}, "gap_eV": {"r²SCAN+rVV10": 2.26, "PBEsol": 1.99, "LDA": 2.03}, "lattice_constants_A": {"r²SCAN+rVV10": [5.289, 5.071, 5.083], "PBEsol": [5.271, 5.055, 5.071], "LDA": [5.221, 5.021, 5.032]}, "no_value": {"r²SCAN": "It relaxed to a structure nearer to the tetragonal phase. It ended 0.32 Å rms from the pure tetragonal phase, with 1 atom over 0.7 Å from its sites, and 12% of the way to the antipolar phase.", "HSE06": "It relaxed to a structure nearer to the tetragonal phase. It ended 0.33 Å rms from the pure tetragonal phase, with 1 atom over 0.7 Å from its sites, and 18% of the way to the Pbcn phase."}, "what_explains_them_in_r²SCAN+rVV10": {"volume_per_cation_site_A3": 34.08, "density_g_per_cm3": 5.96, "by_element": {"Si": {"coordination": 4.7, "bond_A": 1.775, "bader_charge_e": 3.27, "mean_born_charge_e": 4.23, "shift_against_O_pm_per_MV_per_cm": 0.11, "shift_against_O_pm_per_percent_of_strain": 0.07}, "Zr": {"coordination": 6.5, "bond_A": 2.138, "bader_charge_e": 2.69, "mean_born_charge_e": 5.38, "shift_against_O_pm_per_MV_per_cm": 1.23, "shift_against_O_pm_per_percent_of_strain": -1.5}, "Ce": {"coordination": 6.5, "bond_A": 2.25, "bader_charge_e": 2.41, "mean_born_charge_e": 5.56, "shift_against_O_pm_per_MV_per_cm": 1.37, "shift_against_O_pm_per_percent_of_strain": -2.06}, "O": {"coordination": 3.1, "bond_A": 2.096, "bader_charge_e": -1.35, "mean_born_charge_e": -2.66}}, "largest_shear_stress_that_the_held_shape_leaves_GPa": 1.9, "anions'_mean_polar_shift_A": 0.242, "effective_polar_frequency_per_cm": 287, "ions'_part_of_the_permittivity_33": {"linear": 27.3, "between fields of ±1 MV/cm": 27.5}, "with_the_ions_clamped": {"e33_C_per_m2": 0.57, "C33_GPa": 418}, "ions'_part_of_e33_C_per_m2": {"linear": -2.67, "between strains of ±0.5%": -2.67}}}, "tetragonal (P4₂/nmc)": {"mean_static_permittivity": {"r²SCAN+rVV10": 45.7, "r²SCAN": 40.2, "PBEsol": 34.5, "LDA": 31.4, "HSE06": 36.5}, "static_permittivity's_principal_values": {"r²SCAN+rVV10": [20.5, 43.7, 73.0], "r²SCAN": [20.3, 47.0, 53.3], "PBEsol": [33.0, 33.0, 37.4], "LDA": [30.2, 30.4, 33.7], "HSE06": [20.0, 42.3, 47.2]}, "mean_optical_permittivity": {"r²SCAN+rVV10": 5.09, "r²SCAN": 5.06, "PBEsol": 5.65, "LDA": 5.62, "HSE06": 4.66}, "gap_eV": {"r²SCAN+rVV10": 2.41, "r²SCAN": 2.38, "PBEsol": 2.24, "LDA": 2.34, "HSE06": 4.09}, "lattice_constants_A": {"r²SCAN+rVV10": [5.246, 5.093, 5.083], "r²SCAN": [5.279, 5.1, 5.098], "PBEsol": [5.115, 5.117, 5.087], "LDA": [5.074, 5.075, 5.05], "HSE06": [5.262, 5.081, 5.083]}, "share_of_Hf_and_Zr_with_eight_bonds_of_those_that_vacancies_allow": {"r²SCAN+rVV10": 0.75, "r²SCAN": 0.54, "PBEsol": 1.0, "LDA": 1.0, "HSE06": 0.54}, "no_value": {"r²SCAN+rVV10": "It's unstable against some strain, so nothing that rests on its stiffness is given."}, "what_explains_them_in_r²SCAN+rVV10": {"volume_per_cation_site_A3": 33.95, "density_g_per_cm3": 5.983, "by_element": {"Si": {"coordination": 4.0, "bond_A": 1.665, "bader_charge_e": 3.31, "mean_born_charge_e": 3.88, "shift_against_O_pm_per_MV_per_cm": 2.07}, "Zr": {"coordination": 6.3, "bond_A": 2.138, "bader_charge_e": 2.7, "mean_born_charge_e": 5.43, "shift_against_O_pm_per_MV_per_cm": 2.44}, "Ce": {"coordination": 7.3, "bond_A": 2.293, "bader_charge_e": 2.43, "mean_born_charge_e": 5.44, "shift_against_O_pm_per_MV_per_cm": 2.07}, "O": {"coordination": 3.0, "bond_A": 2.085, "bader_charge_e": -1.36, "mean_born_charge_e": -2.67}}, "largest_shear_stress_that_the_held_shape_leaves_GPa": 0.6, "anions'_mean_tetragonal_shift_along_a_b_c_A": [0.31, 0.1, 0.08], "effective_polar_frequency_per_cm": 215, "ions'_part_of_the_permittivity_33": {"linear": 54.4, "between fields of ±1 MV/cm": 56.1}}}, "monoclinic (P2₁/c)": {"mean_static_permittivity": {"r²SCAN+rVV10": 20.1, "r²SCAN": 20.3, "PBEsol": 20.5, "LDA": 19.6, "HSE06": 19.5}, "static_permittivity's_principal_values": {"r²SCAN+rVV10": [17.3, 20.0, 22.9], "r²SCAN": [17.6, 20.3, 23.0], "PBEsol": [18.1, 20.4, 23.1], "LDA": [17.4, 19.5, 22.0], "HSE06": [17.1, 19.5, 21.9]}, "mean_optical_permittivity": {"r²SCAN+rVV10": 4.87, "r²SCAN": 4.84, "PBEsol": 5.29, "LDA": 5.29, "HSE06": 4.46}, "Hill_bulk_and_shear_moduli_GPa": {"r²SCAN+rVV10": [165, 78]}, "gap_eV": {"r²SCAN+rVV10": 2.4, "r²SCAN": 2.35, "PBEsol": 2.14, "LDA": 2.2, "HSE06": 4.12}, "lattice_constants_A": {"r²SCAN+rVV10": [5.389, 5.15, 5.143], "r²SCAN": [5.408, 5.166, 5.163], "PBEsol": [5.375, 5.144, 5.152], "LDA": [5.326, 5.103, 5.107], "HSE06": [5.39, 5.156, 5.154]}, "what_explains_them_in_r²SCAN+rVV10": {"angles_deg": [90.0, 90.0, 97.9], "volume_per_cation_site_A3": 35.35, "density_g_per_cm3": 5.747, "by_element": {"Si": {"coordination": 4.4, "bond_A": 1.712, "bader_charge_e": 3.29, "mean_born_charge_e": 3.91, "shift_against_O_pm_per_MV_per_cm": 0.3}, "Zr": {"coordination": 6.4, "bond_A": 2.13, "bader_charge_e": 2.68, "mean_born_charge_e": 5.28, "shift_against_O_pm_per_MV_per_cm": 0.62}, "Ce": {"coordination": 6.5, "bond_A": 2.255, "bader_charge_e": 2.42, "mean_born_charge_e": 5.51, "shift_against_O_pm_per_MV_per_cm": 0.66}, "O": {"coordination": 3.0, "bond_A": 2.084, "bader_charge_e": -1.35, "mean_born_charge_e": -2.6}}, "largest_shear_stress_that_the_held_shape_leaves_GPa": 0.3, "effective_polar_frequency_per_cm": 341, "ions'_part_of_the_permittivity_33": {"linear": 15.2, "between fields of ±1 MV/cm": 15.2}}}}, "changes": {"from": "ZrO2, stress-free", "the polar phase's mean static permittivity": {"r²SCAN+rVV10": 2.9, "PBEsol": 3.4, "LDA": 2.1, "methods_agree_on_the_sign": "yes"}, "the polar phase's e33, in C/m²": {"r²SCAN+rVV10": -0.43, "PBEsol": -0.19, "LDA": -0.28, "methods_agree_on_the_sign": "yes"}, "the polar phase's d33 with its plane clamped, in pm/V": {"r²SCAN+rVV10": -2.05, "PBEsol": -1.07, "LDA": -1.38, "methods_agree_on_the_sign": "yes"}, "the tetragonal phase's mean static permittivity": {"r²SCAN+rVV10": -3.0, "r²SCAN": -16.6, "PBEsol": -17.0, "LDA": -8.8, "HSE06": -15.8, "methods_agree_on_the_sign": "yes"}, "the monoclinic phase's mean static permittivity": {"r²SCAN+rVV10": 0.3, "r²SCAN": 0.2, "PBEsol": -0.1, "LDA": 0.1, "HSE06": 0.3, "methods_agree_on_the_sign": "too close to tell"}}, "r²SCAN+rVV10_structure_of_the_polar_phase": {"cell_A": [[10.578, 0.0, 0.0], [0.0, 10.142, 0.0], [0.0, 0.0, 10.166]], "fractional_positions": {"Si": "0.9740 0.0112 0.9933; 0.4737 0.5250 0.4608", "Zr": "0.9875 0.9863 0.5064; 0.0138 0.7649 0.7635; 0.0220 0.7619 0.2447; 0.9861 0.4878 0.0026; 0.9912 0.4927 0.4959; 0.0143 0.2534 0.7539; 0.0138 0.2514 0.2497; 0.7595 0.9861 0.7521; 0.7767 0.9954 0.2438; 0.7350 0.7534 0.9951; 0.7351 0.7550 0.4916; 0.7685 0.4954 0.2561; 0.7351 0.2587 0.0027; 0.7404 0.2521 0.5067; 0.4903 0.9957 0.9969; 0.4848 0.9815 0.5054; 0.5070 0.7529 0.7506; 0.5215 0.7659 0.2459; 0.4823 0.4911 0.0062; 0.5134 0.2568 0.7496; 0.2628 0.9945 0.7518; 0.2700 0.9885 0.2554; 0.2374 0.7559 0.0004; 0.2336 0.7521 0.5063; 0.2682 0.4841 0.7477; 0.2573 0.4912 0.2506; 0.2343 0.2507 0.0009; 0.2364 0.2568 0.5061", "Ce": "0.7626 0.4921 0.7446; 0.5116 0.2596 0.2630", "O": "0.8538 0.8531 0.8699; 0.8852 0.8505 0.6219; 0.8682 0.8539 0.3650; 0.9235 0.8886 0.1100; 0.9338 0.5962 0.8315; 0.8234 0.5902 0.5531; 0.9392 0.5890 0.3146; 0.8204 0.5943 0.0745; 0.8715 0.3464 0.8783; 0.8944 0.3527 0.6205; 0.8620 0.3560 0.3755; 0.8851 0.3555 0.1273; 0.9363 0.0821 0.8412; 0.8236 0.0905 0.5851; 0.9368 0.0915 0.3327; 0.8318 0.0928 0.0651; 0.6067 0.8900 0.8715; 0.6328 0.8761 0.6243; 0.6196 0.8977 0.3729; 0.6531 0.8898 0.1220; 0.6730 0.6632 0.8218; 0.5646 0.6344 0.5508; 0.6882 0.6667 0.3108; 0.5664 0.6601 0.0673; 0.6084 0.3846 0.8855; 0.6435 0.3641 0.6374; 0.5994 0.4219 0.4016; 0.6367 0.3980 0.1325; 0.6823 0.1497 0.8303; 0.5708 0.1441 0.5741; 0.6940 0.1608 0.3256; 0.5802 0.1516 0.0774; 0.3595 0.8581 0.8738; 0.3808 0.8476 0.6262; 0.3680 0.8470 0.3755; 0.4021 0.8649 0.1224; 0.4292 0.5879 0.8246; 0.3390 0.5780 0.5568; 0.4371 0.5959 0.3168; 0.3182 0.5941 0.0793; 0.3614 0.3580 0.8841; 0.3710 0.3347 0.6398; 0.3634 0.3856 0.3958; 0.3783 0.3612 0.1305; 0.4296 0.0911 0.8245; 0.3156 0.0809 0.5725; 0.4333 0.0820 0.3349; 0.3259 0.0963 0.0801; 0.0919 0.9037 0.9074; 0.1323 0.8899 0.6389; 0.1193 0.8909 0.3863; 0.1657 0.8645 0.1474; 0.1832 0.6641 0.8193; 0.0744 0.6536 0.5805; 0.1806 0.6516 0.3335; 0.0727 0.6486 0.0761; 0.1149 0.3933 0.8723; 0.1345 0.3923 0.6229; 0.1125 0.3851 0.3721; 0.1325 0.3799 0.1232; 0.1830 0.1598 0.8227; 0.0717 0.1516 0.5789; 0.1893 0.1605 0.3198; 0.0663 0.1275 0.0679"}}, "notes_on_the_results": {"doubts": ["In r²SCAN+rVV10, r²SCAN and HSE06 the tetragonal cell has distorted with the cell's own period, and only 54 to 75% of the Hf and Zr that could have eight bonds keep them. That can halve its permittivity. The other methods are in a less distorted form.", "In r²SCAN+rVV10 the tetragonal cell would deform if it were wholly free, so its permittivity is only that of a held cell. The other methods weren't tested for that.", "In every method the monoclinic cell lies 28 to 35% of the way from the pure phase to the tetragonal phase, so its permittivity can be far from an undistorted one's."]}, "run_times": ["one phase's search with PET-MAD, and its r²SCAN+rVV10 relaxations in our DFT code, 6 runs (96 atoms): 316 to 958 s each on 8 vCPUs (AMD EPYC, Intel Xeon).", "r²SCAN+rVV10 relaxations and responses to fields and strains, for 3 phases, in our DFT code (96 atoms): 4,073 s on 16 vCPUs (AMD EPYC).", "the phases relaxed again in r²SCAN, in our DFT code, with steps from PET-MAD (96 atoms): 595 s on 8 vCPUs (Intel Xeon).", "r²SCAN relaxations and responses to fields and strains, for 2 phases, in our DFT code (96 atoms): 5,601 s on 16 vCPUs (Intel Xeon).", "the phases relaxed again in PBEsol, in our DFT code, with steps from PET-MAD (96 atoms): 295 s on 8 vCPUs (AMD EPYC).", "PBEsol relaxations and responses to fields and strains, for 3 phases, in our DFT code (96 atoms): 2,037 s on 16 vCPUs (AMD EPYC).", "the phases relaxed again in LDA, in our DFT code, with steps from PET-MAD (96 atoms): 236 s on 8 vCPUs (AMD EPYC).", "LDA relaxations and responses to fields and strains, for 3 phases, in our DFT code (96 atoms): 1,169 s on 16 vCPUs (Intel Xeon).", "HSE06 relaxations and responses to fields and strains, for 3 phases, in our DFT code (96 atoms): 13,847 s on 16 vCPUs (Intel Xeon)."]}